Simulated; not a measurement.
{"formula": "SrCa4Zn2", "space_group": "P2_1/m", "property": "Bader charges", "method": {"name": "r²SCAN, with Bader's analysis of the density", "program": "our DFT code", "known_error": "In our tests on over 100 crystals, our DFT code's and VASP's mean charges of an element differed by 0.01 e in the median, and by about 0.3 e at most, in perchlorates, where our DFT code's match a calculation with all the electrons."}, "notes": ["Sites are numbered by element in the order of the structure's list, and are given only where an element's atoms differ by 0.05 e or more.", "A Bader charge is not an oxidation state: in a salt it's usually smaller, and in an alloy it also counts how the atoms share the space.", "Our own script averages the atoms' charges, and gives any maximum of the density on a bond between two like atoms of a non-metal or metalloid to those atoms.", "Electrons between the atoms, as in an electride, count as an atom's unless the density has a maximum there."], "caution": "The crystal's structure or ground state is in some doubt; see the notes after the results.", "values": {"mean_charges_e": {"Sr": 1.17, "Ca": 1.03, "Zn": -2.65}, "charges_of_unlike_sites_e": {"Ca1": 1.02, "Ca2": 0.9, "Ca3": 1.11, "Zn1": -2.88, "Zn2": -2.42}, "mean_basin_volumes_Å3": {"Sr": 27.7, "Ca": 23.1, "Zn": 61.3}}, "structure": {"cell": {"a": 8.399, "b": 6.88, "c": 9.067, "beta": 112.28}, "sites": [["Sr", "2e", -0.0027, 0.25, 0.1499], ["Ca", "2e", 0.3912, 0.25, 0.02], ["Ca", "2e", 0.6574, 0.25, 0.7331], ["Ca", "4f", 0.2384, 0.5002, 0.5778], ["Zn", "2e", 0.0258, 0.25, 0.7334], ["Zn", "2e", 0.4179, 0.25, 0.3779]], "relaxed_in": "r²SCAN", "starting_structure": "a calculated one from the Alexandria database"}, "ground_state": {"method": "r²SCAN", "program": "our DFT code", "energy_above_hull_meV_per_atom": 50, "magnetic_order": "ferromagnetic", "kind_of_order_is_decided_in_this_method": false}, "notes_on_the_results": {"notes": ["The remaining notes are on the crystal's structure and ground state.", "The magnetic order is undecided, since a rougher run with opposed spins, which are slight within the atomic spheres, ended near or below parallel spins and wasn't followed up. DFT often gives a metal weak moments that the real one lacks, so this one's may not be real."]}, "run_times": {"this_property": ["Our DFT code, r²SCAN single point with Bader charges, 2 runs (14 atoms, 180 k-points, spin-polarised): 2.1 to 5.9 min each on 16 vCPUs (AMD EPYC)."]}}